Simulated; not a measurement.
{"formula": "GeSe", "space_group": "Pnma", "property": "a dopant's or impurity's charge states, levels and formation energy", "of": {"defect": "interstitial B"}, "series": ["Guests between the atoms in GeSe (Pnma)", "B between the atoms in different crystals"], "results": {"r²SCAN+rVV10": {"method": {"name": "r²SCAN+rVV10 supercell at one k-point, searched from several starting structures in PBEsol, corrected for its size, and set against HSE06's band edges", "program": "VASP 6.6.1 for the supercells and the alignment of the band edges, and our DFT code for the host's permittivities, gap in HSE06 and competing phases, with our own scripts for the search, the relaxations and the size correction", "known_error": "As it's run here, against 10 measured levels of interstitials (all in Si or Ge), this method was 0.08 eV off on average, or 7% of the gap (18% at worst), where guessing mid-gap is 27% off. Any that it didn't find in the gap (2) count as at its edge. That passed our mark. The tests of the method as it's run here weren't blind: the calculation, and our rules for which values count, were refined after results on those cases had been seen, though nothing was fitted to them. Formation energies were checked only for 8 interstitial 3d metals in Si, and were 0.43 eV (16%) from measured ones on average, and mostly too low.", "formation_energies": "They are VASP's, and aren't shifted to our DFT code's, since no repeat in that code gave one. Only one of the host's elements is set by our DFT code's formation energy of the host. VASP's PAW files here are lighter, and on 247 binary compounds such files' formation energies differed from our DFT code's by 2% on average, but by up to 0.6 eV an ion in oxides."}, "values": {"stable_charges": null, "transition_levels": null, "formation_energy_with_fermi_level_at_valence_band_top_eV": null, "formation_energy_with_fermi_level_in_mid_gap_eV": null}}, "HSE06": {"method": {"name": "HSE06 supercell at one k-point, with the atoms relaxed from where r²SCAN+rVV10 left them after a search in PBEsol, and corrected for its size", "program": "Our DFT code, after the semilocal runs in VASP 6.6.1, with our own scripts for the search, the relaxations and the size correction", "known_error": "As it's run here, against 9 measured levels of interstitials (all in Si or Ge), this method was 0.13 eV off on average, or 12% of the gap (28% at worst), where guessing mid-gap is 26% off. Any that it didn't find in the gap (2) count as at its edge. That missed our pass mark, since it lacked over a fifth of the levels. It gave no value for 1 more. The tests of the method as it's run here weren't blind: the calculation, and our rules for which values count, were refined after results on those cases had been seen, though nothing was fitted to them."}, "values": {"stable_charges": null, "transition_levels": null}}, "DD-RSH-CAM": {"method": {"name": "DD-RSH-CAM supercell at one k-point, with the atoms relaxed from where r²SCAN+rVV10 left them after a search in PBEsol, and corrected for its size", "program": "Our DFT code, after the semilocal runs in VASP 6.6.1, with our own scripts for the search, the relaxations and the size correction", "known_error": "As it's run here, against 9 measured levels of interstitials (all in Si or Ge), this method was 0.23 eV off on average, or 20% of the gap (54% at worst), and mostly too high, where guessing mid-gap is 26% off. Any that it didn't find in the gap (2) count as at its edge. That missed our pass mark, since it lacked over a fifth of the levels. It gave no value for 1 more. The tests of the method as it's run here weren't blind: the calculation, and our rules for which values count, were refined after results on those cases had been seen, though nothing was fitted to them."}, "values": {"stable_charges": null, "transition_levels": null}}}, "explaining_quantities": {"about": "These are for the first supercell, and the charges that came out stable, except those whose energy is only an estimate. Each functional relaxes from the last one's structure, and stops once it's predicted to gain under 8 meV more (16 in r²SCAN, after its first step), so distances may be a few hundredths of an Å off its own minimum, or still the last one's. One k-point can split bonds that should be equal, by as much as 6% for a soft centre in a narrow gap, and so a splitting of that size doesn't show a real distortion. A guest's move off its site may be false too. Orbitals are Kohn–Sham ones at the supercell's one k-point, which misses the band edges, and count from that functional's own valence-band top with no correction for the cell's charge, so they aren't transition levels. The nearest atoms needn't all be bonded.", "host_band_edges_on_r²SCAN+rVV10's_structure_with_the_mean_potentials_aligned": {"r²SCAN+rVV10": {"valence_band_top_eV": 0.0, "conduction_band_bottom_eV": 1.02}, "HSE06": {"valence_band_top_eV": -0.15, "conduction_band_bottom_eV": 1.21}}, "r²SCAN+rVV10": {"moments_and_shares": "within VASP's atomic spheres", "by_charge": {"+3": {"is_settled": false, "nearest_atoms_Å": {"Se": [2.1, 2.12]}, "largest_move_of_a_host_atom_Å": 1.33, "the_cell's_moment_μB": 0, "highest_filled_orbital": {"eV": -0.23, "percent_on_the_guest": 0}, "lowest_empty_orbital": {"eV": 1.26, "percent_on_the_guest": 2}}, "+1": {"is_settled": false, "nearest_atoms_Å": {"Se": [2.09], "Ge": [2.11]}, "largest_move_of_a_host_atom_Å": 1.47, "the_cell's_moment_μB": 0, "highest_filled_orbital": {"eV": 0.05, "percent_on_the_guest": 5}, "lowest_empty_orbital": {"eV": 1.0, "percent_on_the_guest": 0}}, "0": {"is_settled": false, "nearest_atoms_Å": {"Se": [2.1], "Ge": [2.1]}, "largest_move_of_a_host_atom_Å": 1.44, "the_cell's_moment_μB": 1, "moment_on_the_guest_μB": -0.01, "highest_filled_orbital": {"eV": 0.53, "percent_on_the_guest": 0}, "lowest_empty_orbital": {"eV": 0.88, "percent_on_the_guest": 0}}}}, "HSE06": {"moments_and_shares": "Hirshfeld's and Voronoi's, in our DFT code", "by_charge": {"+3": {"is_settled": false, "nearest_atoms_Å": {"Se": [2.11]}, "the_cell's_moment_μB": 0, "highest_filled_orbital": {"eV": -0.22, "percent_on_the_guest": 0}, "lowest_empty_orbital": {"eV": 1.64, "percent_on_the_guest": 2}}, "+1": {"is_settled": false, "nearest_atoms_Å": {"Ge": [2.1]}, "largest_move_of_a_host_atom_Å": 1.48, "the_cell's_moment_μB": 0, "highest_filled_orbital": {"eV": 0.04, "percent_on_the_guest": 5}, "lowest_empty_orbital": {"eV": 1.38, "percent_on_the_guest": 2}}, "0": {"is_settled": false, "nearest_atoms_Å": {"Se": [2.09], "Ge": [2.09]}, "largest_move_of_a_host_atom_Å": 1.45, "the_cell's_moment_μB": 1, "moment_on_the_guest_μB": 0.01, "highest_filled_orbital": {"eV": 0.59, "percent_on_the_guest": 1}, "lowest_empty_orbital": {"eV": 1.21, "percent_on_the_guest": 1}}}}, "DD-RSH-CAM": {"moments_and_shares": "Hirshfeld's and Voronoi's, in our DFT code", "by_charge": {"+3": {"is_settled": false, "nearest_atoms_Å": {"Se": [2.09, 2.11]}, "the_cell's_moment_μB": 0, "highest_filled_orbital": {"eV": -0.21, "percent_on_the_guest": 0}, "lowest_empty_orbital": {"eV": 1.6, "percent_on_the_guest": 2}}, "+1": {"is_settled": false, "nearest_atoms_Å": {"Ge": [2.11]}, "largest_move_of_a_host_atom_Å": 1.46, "the_cell's_moment_μB": 0, "highest_filled_orbital": {"eV": 0.05, "percent_on_the_guest": 5}, "lowest_empty_orbital": {"eV": 1.36, "percent_on_the_guest": 2}}, "0": {"is_settled": false, "nearest_atoms_Å": {"Se": [2.09], "Ge": [2.1]}, "largest_move_of_a_host_atom_Å": 1.43, "the_cell's_moment_μB": 1, "moment_on_the_guest_μB": 0.01, "highest_filled_orbital": {"eV": 0.6, "percent_on_the_guest": 1}, "lowest_empty_orbital": {"eV": 1.2, "percent_on_the_guest": 1}}}}}, "structure": {"host": {"relaxed_in": "r²SCAN+rVV10", "relaxed_by": "our DFT code", "cell": {"a": 10.967, "b": 3.797, "c": 4.549}, "sites": [["Ge", "4c", 0.1245, 0.25, 0.1161], ["Se", "4c", 0.3517, 0.25, 0.9891]], "starting_structure": "a measured one from the Crystallography Open Database"}, "defect_in_r²SCAN+rVV10": {"supercell_vectors_Å": [[0.0, -3.797, -9.098], [0.0, -11.391, 0.0], [-10.967, 0.0, -4.549]], "the_16_nearest_atoms_from_the_guest_by_charge_Å": {"+3, not settled": [["Se", -1.29, -1.63, -0.03], ["Se", 0.97, 0.01, -1.84], ["Se", -1.29, 1.66, -0.11], ["Se", 1.22, -0.06, 1.74], ["Ge", -2.73, 0.05, 1.22], ["Ge", 2.35, -1.99, -1.09], ["Ge", 2.41, 2.09, -1.15], ["Ge", 3.66, 0.04, 0.6], ["Ge", -2.09, -0.18, -3.45], ["Ge", 1.23, 1.84, 3.58], ["Ge", -1.39, 3.81, 1.47], ["Ge", -1.35, -3.81, 1.54], ["Se", 1.05, 3.77, 1.98], ["Ge", 1.32, -1.95, 3.79], ["Se", 1.14, -3.84, 2.13], ["Se", -1.25, 1.69, 4.11]], "+1, not settled": [["Se", 1.71, 0.06, -1.14], ["Se", -0.02, 1.76, 1.1], ["Se", 0.02, -1.74, 1.16], ["Ge", -1.99, 0.03, -0.69], ["Ge", 2.49, -1.82, 1.83], ["Ge", 2.47, 1.95, 1.77], ["Se", -3.46, -0.08, 1.29], ["Ge", -0.5, -3.67, -0.58], ["Ge", -0.53, 3.78, -0.61], ["Ge", -0.48, 0.05, 3.89], ["Se", -0.27, -1.82, -3.52], ["Ge", 2.16, -1.77, -2.87], ["Se", -0.33, 1.93, -3.53], ["Se", 2.05, 0.09, 3.49], ["Ge", 2.12, 1.94, -2.88], ["Ge", -3.19, 1.96, -1.88]], "0, not settled": [["Se", 1.69, 0.02, -1.18], ["Se", 0.05, 1.75, 1.1], ["Ge", -1.99, -0.06, -0.67], ["Se", 0.08, -1.76, 1.14], ["Ge", 2.53, 1.91, 1.77], ["Ge", 2.57, -1.88, 1.82], ["Se", -3.44, -0.2, 1.29], ["Ge", -0.57, -3.69, -0.57], ["Ge", -0.6, 3.71, -0.61], ["Ge", -0.47, 0.02, 3.79], ["Ge", 2.12, -1.81, -2.92], ["Se", -0.31, -1.87, -3.59], ["Se", 2.09, 0.03, 3.49], ["Ge", 2.09, 1.9, -2.94], ["Ge", -3.14, 1.81, -1.91], ["Se", -0.35, 1.89, -3.62]]}}}, "notes": {"on all the methods": ["Charges from +3 to −1 were calculated, in a supercell of 48 atoms whose images lie 9.9 Å apart. There, at one mean-value k-point, away from Γ, VASP relaxed 41 defect structures with PBEsol, and then, with r²SCAN+rVV10, the best at each charge that the defect held. A relaxation stops, often at its first step in the second functional, once it is predicted to gain under 4 meV more in the first or 8 meV in the second (16 after its first step), and that gain is counted. One that runs out of steps may have up to 50 meV left. The size correction (after Kumagai and Oba) uses a static permittivity of 17 to 22 by axis.", "At a charge of +3, +1 and −1 at least one starting structure didn't settle, or moved atoms too far out for this cell, and is left out. That near the valence-band top, and at so high a charge, (+3/+1) may not lie in the gap at all, given the error of the correction for the cell's size.", "Only its likeliest places were calculated, so a lower one may have been missed.", "A guest that takes a host atom's site, and leaves that atom between the others, can count as this defect too, but the search often misses such forms. The values aren't compared with those of the two as separate defects, which may cost less.", "Only the nearest neighbours are listed, so longer bonds may be left out.", "Every value leaves out spin–orbit coupling, which in r²SCAN+rVV10 narrows the host's gap by 0.02 eV (2%).", "The host was relaxed with its symmetry kept. On a coarser k-mesh that both codes took, VASP's gap with the supercell's PAW files differs from our DFT code's in HSE06 by −0.004 eV (−0.3%), and in DD-RSH-CAM by +0.037 eV (+2.8%).", "DD-RSH-CAM's share of exact exchange comes from the electronic permittivity in r²SCAN, and wasn't made self-consistent. Fitted to the screening in the random-phase approximation on r²SCAN's bands, its inverse range is 1.23 Å⁻¹.", "The search can miss a lower structure. In the quickest 59 settled defects of a random sample, twelve further random starting structures at each charge that they held lowered the least energy at some Fermi level by over 0.1 eV in 8, in r²SCAN's first supercell, and by up to 1.3 eV (26% of that gap). This record's search had no such random structures.", "These energies are the first supercell's alone, at one k-point. ", "To scale any error here, 0.1 eV is 7.4% of this crystal's gap in HSE06. The tests and other runs of ours that the methods' notes cite mostly used earlier builds of the programs."], "on r²SCAN+rVV10": ["The band edges are HSE06's, by our DFT code, 1.4 eV apart, with the top placed by VASP. Aligned by the mean electrostatic potential, HSE06's valence-band top lies 0.15 eV below r²SCAN+rVV10's, and its conduction-band bottom 0.19 eV above r²SCAN+rVV10's, whose gap is 1.02 eV with the supercell's settings. Unless it is said below, a deep level stays put while those edges move, so its depth changes by that edge's shift.", "The defect's levels aren't settled, since at a charge of −1 a rearrangement reached the far half of the cell. Started from the same rearrangement, the perfect supercell gains nothing that matters in PBEsol, so the rearrangement is the defect's own, and reaches too far for this cell.", "The study goes on without counting those runs of the defect, so none of the numbers below is settled. As the Fermi level rises through the gap, the defect's charge goes from +3 to +1, then 0. (+3/+1) lies 0.03 eV above the valence-band top and 1.33 eV below the conduction-band bottom. It takes more than one electron at once (negative U), and there the charge +2 lies 0.99 eV higher. (+1/0) lies 0.90 eV above the valence-band top and 0.46 eV below the conduction-band bottom.", "These energies put the crystal 12 meV per atom above its competing phases of other formulas, which is within the functional's error, so it is taken as level with them, which narrows the chemical potentials' range or fixes them.", "At a charge of 0 the defect can capture a hole from the valence-band top, which frees 0.90 eV. Its luminescence isn't settled, since its levels aren't, so these numbers are only for information. The atoms then move, by 6.2 amu^½ Å in mass-weighted distance, and give 0.32 eV to phonons, so the emission peaks at 0.58 eV. Of that relaxation, 0.05 eV is the correction for the cell's size, mostly for the ions' polarisation beyond it. The motion and its forces are only those within the cell. By the forces that set off that motion, the phonons' mean energy is 16 meV, and so the Huang–Rhys factor is 20. That makes the band 0.17 eV wide at half its height in the cold, and 0.31 eV at 300 K. The two states' parabolas cross 0.27 eV up, which is the classical barrier to capture without light. Any error in HSE06's gap passes into these energies.", "These further numbers aren't settled. Another state at a charge of −1 isn't counted, since a rearrangement reached the far half of the cell. If it is counted, then by r²SCAN+rVV10's own states, at +3, +2, +1, 0 and −1, (+1/−1) lies 0.47 eV below the conduction-band bottom.", "The chemical potentials rest on energies at 0 K in r²SCAN+rVV10, by our DFT code, of the elements, the host and any competing phases, each relaxed within its symmetry and searched for lower magnetic states in small cells. Those phases were picked from lists of known and predicted crystals by earlier calculations and learned potentials' estimates, so one may have been missed. Unmeasured cells that seem to be only the host with a little of the guest weren't counted.", "The potentials depend on a compound of which our lists have no measured structure. If it isn't really so stable, the defect would usually cost less."], "on HSE06": ["The defect's levels aren't settled, since at a charge of −1 a rearrangement reached the far half of the cell. Started from the same rearrangement, the perfect supercell gains nothing that matters in PBEsol, so the rearrangement is the defect's own, and reaches too far for this cell. The study goes on without counting those runs of the defect, so none of the numbers below is settled.", "Our DFT code then relaxed the perfect cell and six of the defect's structures in HSE06, on the same lattice but without dispersion forces. The perfect cell's atoms moved by up to 0.02 Å, which gained 0.01 eV, and the defect's structures were given the same moves beforehand. The valence-band top and the gap of 1.37 eV are HSE06's by our DFT code for the crystal's own cell, whose atoms were relaxed likewise, but on a k-mesh and with its symmetry kept. That widened the gap by 0.01 eV.", "At each structure's end our DFT code searched for a lower electronic state, with the net spin free. The atoms were held in that search, so it can miss a state that is lower only once they have moved. For the states that count it found none more than 0.03 eV lower.", "As the Fermi level rises through the gap, the defect's charge goes from +3 to +1, then 0. (+3/+1) lies 0.08 eV above the valence-band top and 1.28 eV below the conduction-band bottom. It takes more than one electron at once (negative U), and there the charge +2 lies 0.81 eV higher. (+1/0) lies 0.97 eV above the valence-band top and 0.39 eV below the conduction-band bottom.", "Counting from the valence-band top, the study from r²SCAN+rVV10's energies, in HSE06's gap of 1.36 eV on r²SCAN's structure, has (+3/+1) at 0.03 eV; (+1/0) at 0.90 eV.", "The defect's own relaxation in HSE06 gained 0.04 eV at +3, 0.07 eV at +2, 0.03 eV at +1, 0.03 eV at 0 and 0.14 eV at −1.", "At a charge of 0 the defect can capture a hole from the valence-band top, which frees 0.97 eV. Its luminescence isn't settled, since its levels aren't, so these numbers are only for information. The atoms then move, by 6.3 amu^½ Å in mass-weighted distance, and give 0.33 eV to phonons, so the emission peaks at 0.64 eV. Of that relaxation, 0.05 eV is the correction for the cell's size, mostly for the ions' polarisation beyond it. The motion and its forces are only those within the cell. By the forces that set off that motion, the phonons' mean energy is 16 meV, and so the Huang–Rhys factor is 21. That makes the band 0.17 eV wide at half its height in the cold, and 0.31 eV at 300 K. The two states' parabolas cross 0.31 eV up, which is the classical barrier to capture without light. Any error in HSE06's gap passes into these energies.", "These further numbers aren't settled. Another state at a charge of −1 isn't counted, since a rearrangement reached the far half of the cell before the hybrid's own relaxation. If it is counted, then by HSE06's own states, at +3, +2, +1, 0 and −1, (+1/−1) lies 0.44 eV below the conduction-band bottom."], "on DD-RSH-CAM": ["The defect's levels aren't settled, since at a charge of −1 a rearrangement reached the far half of the cell. Started from the same rearrangement, the perfect supercell gains nothing that matters in PBEsol, so the rearrangement is the defect's own, and reaches too far for this cell. The study goes on without counting those runs of the defect, so none of the numbers below is settled.", "Our DFT code then relaxed the perfect cell and six of the defect's structures in DD-RSH-CAM, on the same lattice but without dispersion forces. The perfect cell's atoms moved by up to 0.02 Å, which gained 0.01 eV, and the defect's structures were given the same moves beforehand. That hardly changed the gap. DD-RSH-CAM's share of exact exchange falls from 100% at short range to 8% at long range, which is the inverse of the crystal's electronic permittivity, and is half way between at 0.4 Å.", "At each structure's end our DFT code searched for a lower electronic state, with the net spin free. The atoms were held in that search, so it can miss a state that is lower only once they have moved. For the states that count it found none more than 0.03 eV lower.", "As the Fermi level rises through the gap, the defect's charge goes from +3 to +1, then 0. (+3/+1) lies 0.13 eV above the valence-band top and 1.18 eV below the conduction-band bottom. It takes more than one electron at once (negative U), and there the charge +2 lies 0.77 eV higher. (+1/0) lies 0.96 eV above the valence-band top and 0.35 eV below the conduction-band bottom.", "Counting from the valence-band top, the study from r²SCAN+rVV10's energies, in HSE06's gap of 1.4 eV, has (+3/+1) at 0.03 eV; (+1/0) at 0.90 eV. That puts (+3/+1) 1.33 eV and (+1/0) 0.46 eV below HSE06's conduction-band bottom.", "The defect's own relaxation in DD-RSH-CAM gained 0.03 eV at +3, 0.04 eV at +2, 0.03 eV at +1, 0.03 eV at 0 and 0.12 eV at −1.", "At a charge of 0 the defect can capture a hole from the valence-band top, which frees 0.96 eV. Its luminescence isn't settled, since its levels aren't, so these numbers are only for information. The atoms then move, by 6.2 amu^½ Å in mass-weighted distance, and give 0.30 eV to phonons, so the emission peaks at 0.66 eV. Of that relaxation, 0.05 eV is the correction for the cell's size, mostly for the ions' polarisation beyond it. The motion and its forces are only those within the cell. By the forces that set off that motion, the phonons' mean energy is 16 meV, and so the Huang–Rhys factor is 19. That makes the band 0.16 eV wide at half its height in the cold, and 0.30 eV at 300 K. The two states' parabolas cross 0.37 eV up, which is the classical barrier to capture without light. Any error in DD-RSH-CAM's gap passes into these energies.", "These further numbers aren't settled. Another state at a charge of −1 isn't counted, since a rearrangement reached the far half of the cell before the hybrid's own relaxation. If it is counted, then by DD-RSH-CAM's own states, at +3, +2, +1, 0 and −1, (+1/−1) lies 0.39 eV below the conduction-band bottom."]}, "run_times": ["HSE06 single point, with a search for lower states, in our DFT code, 2 runs (48 to 49 atoms): 71 to 322 s each on 8 vCPUs (AMD EPYC, Intel Xeon).", "HSE06 relaxation, with a search for lower states, in our DFT code, 8 runs (48 to 49 atoms): 278 to 719 s each on 8 vCPUs (AMD EPYC, Intel Xeon).", "HSE06 band edges of the host in our DFT code (8 atoms): 8 s on 16 vCPUs (AMD EPYC).", "HSE06 relaxation of the host's own cell in our DFT code (8 atoms): 38 s on 8 vCPUs (Intel Xeon).", "HSE06 band edges of the host in our DFT code (8 atoms): 20 s on 8 vCPUs (AMD EPYC).", "DD-RSH-CAM single point, with a search for lower states, in our DFT code, 2 runs (48 to 49 atoms): 189 to 245 s each on 8 vCPUs (AMD EPYC, Intel Xeon).", "DD-RSH-CAM relaxation, with a search for lower states, in our DFT code, 8 runs (48 to 49 atoms): 132 to 921 s each on 8 vCPUs (AMD EPYC, Intel Xeon).", "DD-RSH-CAM band edges of the host in our DFT code (8 atoms): 10 s on 16 vCPUs (AMD EPYC).", "DD-RSH-CAM relaxation of the host's own cell in our DFT code (8 atoms): 96 s on 8 vCPUs (Intel Xeon).", "DD-RSH-CAM band edges of the host in our DFT code (8 atoms): 53 s on 8 vCPUs (Intel Xeon)."]}